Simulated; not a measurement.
{"material": "amorphous SiO₂/largely crystalline HfO₂ with an oxide layer of 75% Yb and 25% Sr", "family": "dipole layers between amorphous silica and largely crystalline hafnia", "design": {"dopant": "Yb", "codopant": "Sr", "share": 25}, "added_cations_1e14_per_cm2": {"Sr": 1.81, "Yb": 5.44}, "method": "Learned potentials made this structure. NEP89 quenched the two films, and PET-MAD relaxed them, and then, with every mass set to 25 u, melted the middle of the stack at 5000 K, held it at 3200 K for 4.5 ps, cooled it to 1400 K in 9 ps and then to 100 K, and relaxed it. r²SCAN in VASP at 420 eV (PAW, Γ point, dipole correction) then relaxed it for up to 12 steps, towards 0.12 eV/Å. Atoms tagged 0 stayed where the potentials put them, and those tagged 2 moved as one body. A threshold shift is the vacuum step of a blank, which is the same stack with a layer of HfO₂, less this stack's. The learned potential is poor for open 4f shells, so it melted Lu in place of Yb, and only the DFT relaxation tells the two apart. There Yb is trivalent, with its 4f electrons held in the core, so their levels are left out of the gap. Our DFT code has no PAW file of Eu, Gd or Yb with 4f in the core, so VASP calculated these cells. The undoped ones are our DFT code's.", "check_against_measurements": "This method missed its check: for six elements, differences between mean shifts were 0.32 V off, where 0.25 was allowed and predicting no change gives 0.44. That supports a large change's direction, and not its size. The other quantities are unchecked. Measured with Sr alone, in other stacks: the most negative of five caps of unknown dose (Kirsch et al., Applied Physics Letters, 2008), whose shifts were 0.25 to 0.6 V in size (Sivasubramani et al., VLSI Symposium 2007). No measured shift was compared for Yb.", "limits": "There is no silicon channel, gate metal or fixed charge, and the layer was put at the interface by hand. The potentials have no explicit long-range electrostatics. PET-MAD's energies favour large dipoles more than r²SCAN's do, so it probably exaggerates differences between layers. The slab's free faces can set its gap. The melt's height is fixed by an assumed volume for each oxide, which the added thickness mostly repeats.", "note": "This is one small glass. Its step scatters from glass to glass by 0.6 to 1.2 V, depending on the layer, so only the mean of many is a prediction. A state's shares are of its weight inside VASP's PAW spheres, and another division would give other shares.", "zero_of_the_shifts": "The blank only adds HfO₂ to HfO₂, which should shift nothing, yet its vacuum step lies 0.26 ± 0.05 V from that of the stack with no layer, for an unknown cause. So the zero of these shifts is unsure by about that much, and those from the blank were mostly more negative than the measured ones.", "threshold_shift_of_all_cells_V": {"mean": -0.468, "standard_error": 0.078, "cells": 127, "mean_from_the_stack_with_no_layer": -0.205}, "r2SCAN": {"vacuum_step_hafnia_less_silica_eV": -1.687, "slab_gap_eV": 3.907, "highest_filled_state_shares": {"O": 0.93, "Si": 0.0, "Hf": 0.04, "Yb": 0.02, "Sr": 0.0}, "lowest_empty_state_shares": {"O": 0.14, "Si": 0.0, "Hf": 0.86, "Yb": 0.0, "Sr": 0.0}, "threshold_shift_V": -0.312, "largest_force_left_eV_per_angstrom": 0.418, "dopants": {"Sr": {"effective_coordination_number": 4.36, "oxygen_bond_angstrom": 2.518, "share_of_its_oxygens_on_Si": 0.5, "share_of_its_oxygens_on_Hf": 0.6}, "Yb": {"effective_coordination_number": 4.85, "oxygen_bond_angstrom": 2.188, "share_of_its_oxygens_on_Si": 0.73, "share_of_its_oxygens_on_Hf": 0.32}}, "Si_O_Si_bridges": 39, "oxygens_on_one_Si": 18, "O_O_bonds": 0}, "HSE06_on_that_structure": {"slab_gap_eV": 5.001}, "structure_from_the_learned_potentials": {"cell_angstrom": [10.5, 10.5, 29.0], "elements": "O O O O Si O O Si O O O Si O O Si O O Si O O O O O O O O O O Si O Si O Si O O Si O Si O O O O Si O Si O O Si O O Si Si Si O O Si O O O O O Si Si O Si Si O Si Si Si O O O O O O O O O O O Hf Hf O Hf Hf O O O O O O O O O O O O O Hf O Hf O Hf O O O Hf O O O O Hf O O O O O Hf O Hf O Hf Hf Hf Hf Hf Hf Hf Hf O O O Hf Hf O O Hf O O O Hf O Hf Yb Yb O O Yb Sr O Yb Sr O O O O Yb Yb O O O O", "tags": "1011110101001111001100110100100110001000100101010101011100000001010010011121111122212121112221212222221212111222111122121121111121221222222211121111111111111111111", "positions_angstrom": [[0.992, 1.866, 9.841], [8.316, 8.392, 5.37], [6.411, 4.172, 10.941], [0.718, 8.96, 13.475], [0.253, 3.026, 10.733], [8.861, 7.489, 12.009], [6.318, 6.711, 5.191], [3.512, 1.119, 11.859], [1.421, 1.264, 5.445], [6.218, 0.089, 10.482], [6.534, 1.057, 5.87], [5.37, 5.598, 5.883], [4.082, 9.212, 9.988], [4.44, 5.455, 9.675], [6.245, 9.18, 16.884], [6.619, 9.118, 12.853], [9.181, 1.003, 5.511], [1.27, 0.757, 8.742], [5.65, 8.214, 15.775], [7.212, 1.281, 12.638], [0.269, 9.429, 5.646], [5.67, 9.144, 5.678], [8.961, 10.333, 14.157], [2.884, 7.389, 8.794], [2.613, 5.385, 7.486], [6.67, 6.775, 10.541], [7.86, 4.992, 8.047], [8.038, 2.604, 7.228], [5.617, 5.557, 10.856], [3.978, 0.631, 5.646], [2.709, 4.539, 6.102], [9.186, 6.262, 9.834], [2.585, 8.595, 9.816], [3.137, 3.019, 6.399], [5.168, 0.045, 7.943], [8.206, 8.943, 8.27], [1.501, 9.749, 9.379], [0.126, 0.5, 6.028], [1.202, 4.577, 5.509], [2.591, 0.856, 7.815], [1.166, 4.257, 11.017], [9.595, 8.329, 7.691], [6.825, 8.054, 5.952], [4.875, 5.994, 12.245], [2.78, 1.459, 6.314], [3.892, 1.208, 10.261], [8.992, 4.563, 5.708], [8.204, 7.3, 10.598], [10.44, 6.802, 5.717], [7.892, 6.663, 14.568], [10.389, 5.257, 6.19], [2.166, 8.898, 12.726], [3.793, 6.082, 8.326], [3.378, 8.241, 13.573], [9.369, 3.624, 9.907], [6.276, 0.034, 12.142], [3.939, 5.173, 5.214], [8.042, 10.459, 7.704], [7.034, 8.044, 7.581], [0.086, 0.824, 7.641], [4.993, 6.322, 7.283], [9.786, 8.22, 6.076], [7.77, 4.099, 6.697], [8.208, 8.76, 9.846], [9.235, 4.966, 8.916], [4.866, 0.05, 9.561], [6.305, 4.276, 6.039], [5.329, 0.082, 6.32], [7.438, 5.139, 14.832], [7.97, 1.132, 6.592], [10.423, 5.112, 7.824], [2.285, 0.056, 12.298], [4.422, 1.853, 18.325], [1.825, 3.467, 19.973], [5.756, 7.092, 23.755], [4.883, 9.526, 17.832], [2.306, 8.842, 18.383], [4.617, 3.63, 20.179], [4.497, 0.018, 20.154], [7.246, 10.426, 16.514], [8.519, 1.84, 21.993], [1.799, 8.837, 23.381], [4.385, 0.088, 22.282], [5.087, 7.142, 19.947], [9.633, 3.59, 22.282], [6.144, 5.266, 19.736], [5.797, 5.335, 21.799], [9.786, 3.608, 20.11], [5.581, 2.174, 15.162], [7.08, 0.218, 19.66], [8.198, 7.086, 23.807], [2.947, 0.088, 23.806], [3.27, 5.338, 21.994], [5.778, 5.188, 15.034], [0.506, 7.09, 23.753], [3.631, 3.598, 16.495], [5.756, 3.588, 23.757], [0.549, 8.836, 21.796], [2.947, 3.588, 23.809], [1.798, 5.338, 23.381], [8.198, 0.087, 23.805], [7.051, 8.837, 23.382], [7.124, 8.569, 18.162], [1.799, 1.836, 23.381], [10.475, 7.053, 19.983], [0.547, 5.338, 21.795], [9.539, 1.758, 18.104], [0.631, 8.94, 19.551], [1.781, 0.266, 19.956], [3.27, 1.839, 21.993], [8.521, 8.837, 21.992], [8.518, 5.339, 21.991], [8.59, 10.479, 18.271], [7.841, 5.597, 18.84], [5.075, 4.943, 18.066], [9.772, 0.065, 20.118], [8.198, 3.589, 23.809], [5.797, 1.83, 21.799], [3.147, 0.22, 18.542], [0.546, 1.829, 21.797], [0.719, 2.822, 16.161], [7.19, 3.483, 20.021], [7.05, 1.836, 23.383], [5.842, 9.022, 19.701], [5.694, 3.666, 16.461], [0.656, 5.167, 19.541], [0.526, 1.89, 19.628], [3.293, 3.67, 18.546], [4.384, 3.589, 22.285], [5.967, 1.956, 19.641], [2.947, 7.087, 23.807], [5.798, 8.836, 21.799], [1.85, 1.905, 17.93], [9.635, 0.089, 22.28], [7.05, 5.338, 23.383], [3.27, 8.838, 21.992], [0.507, 3.59, 23.751], [4.385, 7.09, 22.282], [5.757, 0.089, 23.755], [0.506, 0.088, 23.753], [2.353, 5.521, 18.557], [8.492, 3.787, 18.298], [9.988, 9.19, 17.957], [9.635, 7.088, 22.28], [9.084, 8.296, 13.793], [3.394, 2.353, 14.704], [1.688, 3.814, 14.796], [10.487, 4.249, 17.718], [7.683, 1.411, 14.84], [2.555, 5.046, 12.579], [3.195, 2.52, 12.574], [0.26, 0.792, 13.653], [3.777, 7.081, 17.428], [7.856, 4.031, 13.71], [2.1, 8.07, 11.29], [1.726, 1.198, 15.24], [4.76, 0.424, 12.645], [5.429, 7.543, 13.691], [7.926, 3.142, 11.858], [7.785, 4.371, 16.283], [10.052, 2.244, 11.996], [9.679, 2.165, 15.16], [6.898, 2.519, 17.777]]}, "structure_after_r2SCAN": {"cell_angstrom": [10.5, 10.5, 29.0], "elements": "O O O O Si O O Si O O O Si O O Si O O Si O O O O O O O O O O Si O Si O Si O O Si O Si O O O O Si O Si O O Si O O Si Si Si O O Si O O O O O Si Si O Si Si O Si Si Si O O O O O O O O O O O Hf Hf O Hf Hf O O O O O O O O O O O O O Hf O Hf O Hf O O O Hf O O O O Hf O O O O O Hf O Hf O Hf Hf Hf Hf Hf Hf Hf Hf O O O Hf Hf O O Hf O O O Hf O Hf Yb Yb O O Yb Sr O Yb Sr O O O O Yb Yb O O O O", "tags": "1011110101001111001100110100100110001000100101010101011100000001010010011121111122212121112221212222221212111222111122121121111121221222222211121111111111111111111", "positions_angstrom": [[1.022, 1.878, 9.827], [8.316, 8.392, 5.37], [6.386, 4.322, 10.962], [0.801, 9.238, 13.501], [0.359, 3.136, 10.612], [9.19, 7.713, 11.933], [6.318, 6.711, 5.191], [3.558, 1.284, 11.75], [1.421, 1.264, 5.445], [6.271, 0.217, 10.414], [6.534, 1.057, 5.87], [5.37, 5.598, 5.883], [4.118, 9.264, 10.01], [4.495, 5.556, 9.678], [6.346, 9.76, 16.544], [6.832, 9.423, 12.784], [9.181, 1.003, 5.511], [1.27, 0.757, 8.742], [5.804, 8.706, 15.487], [7.276, 1.602, 12.473], [0.269, 9.429, 5.646], [5.67, 9.144, 5.678], [9.137, 10.858, 13.992], [2.893, 7.403, 8.828], [2.613, 5.385, 7.486], [6.714, 6.917, 10.936], [7.86, 4.992, 8.047], [8.038, 2.604, 7.228], [5.571, 5.689, 10.936], [3.978, 0.631, 5.646], [2.709, 4.539, 6.102], [9.077, 6.186, 9.929], [2.624, 8.638, 9.83], [3.137, 3.019, 6.399], [5.168, 0.045, 7.943], [8.206, 8.943, 8.27], [1.515, 9.762, 9.394], [0.126, 0.5, 6.028], [1.202, 4.577, 5.509], [2.591, 0.856, 7.815], [1.212, 4.43, 10.658], [9.595, 8.329, 7.691], [6.825, 8.054, 5.952], [4.679, 6.144, 12.217], [2.78, 1.459, 6.314], [3.922, 1.285, 10.154], [8.992, 4.563, 5.708], [8.278, 7.377, 10.696], [10.44, 6.802, 5.717], [7.954, 7.078, 14.272], [10.389, 5.257, 6.19], [2.236, 9.098, 12.746], [3.793, 6.082, 8.326], [3.449, 8.446, 13.604], [9.392, 3.593, 9.819], [6.369, 0.307, 12.063], [3.939, 5.173, 5.214], [8.042, 10.459, 7.704], [7.034, 8.044, 7.581], [0.086, 0.824, 7.641], [4.993, 6.322, 7.283], [9.786, 8.22, 6.076], [7.77, 4.099, 6.697], [8.184, 8.765, 9.838], [9.235, 4.966, 8.916], [4.897, 0.105, 9.541], [6.305, 4.276, 6.039], [5.329, 0.082, 6.32], [7.556, 5.549, 14.535], [7.97, 1.132, 6.592], [10.423, 5.112, 7.824], [2.378, 0.195, 12.219], [4.524, 2.596, 17.894], [1.888, 4.225, 19.602], [5.825, 7.815, 23.333], [4.961, 10.207, 17.409], [2.374, 9.594, 17.945], [4.676, 4.334, 19.784], [4.544, 0.752, 19.723], [7.34, 11.01, 16.179], [8.588, 2.564, 21.57], [1.868, 9.56, 22.959], [4.454, 0.812, 21.86], [5.132, 7.843, 19.59], [9.701, 4.314, 21.86], [6.215, 5.992, 19.318], [5.866, 6.058, 21.377], [9.857, 4.326, 19.725], [5.662, 2.745, 14.882], [7.129, 0.892, 19.313], [8.267, 7.81, 23.385], [3.015, 0.811, 23.384], [3.339, 6.062, 21.572], [5.9, 5.671, 14.72], [0.574, 7.813, 23.331], [3.69, 4.298, 16.131], [5.825, 4.311, 23.335], [0.617, 9.56, 21.374], [3.016, 4.311, 23.387], [1.867, 6.061, 22.959], [8.266, 0.811, 23.383], [7.12, 9.56, 22.96], [7.186, 9.203, 17.864], [1.868, 2.559, 22.959], [10.582, 7.786, 19.563], [0.616, 6.062, 21.373], [9.636, 2.453, 17.783], [0.714, 9.671, 19.124], [1.859, 0.985, 19.513], [3.338, 2.563, 21.571], [8.59, 9.561, 21.57], [8.587, 6.062, 21.569], [8.648, 11.211, 17.954], [7.92, 6.265, 18.429], [5.152, 5.614, 17.68], [9.85, 0.769, 19.734], [8.266, 4.313, 23.387], [5.866, 2.553, 21.377], [3.223, 0.955, 18.097], [0.615, 2.552, 21.375], [0.862, 3.487, 15.843], [7.224, 4.19, 19.619], [7.118, 2.56, 22.961], [5.867, 9.72, 19.305], [5.747, 4.185, 16.195], [0.719, 5.888, 19.126], [0.628, 2.622, 19.255], [3.354, 4.416, 18.18], [4.453, 4.313, 21.863], [6.024, 2.637, 19.259], [3.016, 7.811, 23.385], [5.866, 9.559, 21.377], [1.947, 2.681, 17.606], [9.704, 0.812, 21.858], [7.118, 6.061, 22.961], [3.338, 9.561, 21.57], [0.575, 4.313, 23.329], [4.453, 7.813, 21.86], [5.826, 0.812, 23.333], [0.574, 0.812, 23.331], [2.408, 6.242, 18.141], [8.563, 4.429, 17.962], [10.036, 9.926, 17.576], [9.704, 7.812, 21.858], [9.075, 8.795, 13.626], [3.515, 3.029, 14.356], [1.734, 4.428, 14.39], [10.56, 4.93, 17.344], [7.854, 1.973, 14.599], [2.248, 5.68, 12.269], [3.097, 2.702, 12.305], [0.485, 1.193, 13.582], [3.714, 7.808, 16.855], [7.987, 4.392, 13.472], [2.157, 8.164, 11.347], [1.967, 1.837, 15.078], [4.848, 0.688, 12.562], [5.565, 7.74, 13.513], [8.034, 3.388, 11.651], [7.878, 4.843, 15.99], [10.204, 2.511, 11.969], [9.873, 2.67, 14.933], [7.033, 3.047, 17.454]]}, "run_times": ["melt and quench of 2 cells with the learned potential PET-MAD, 64 runs (163 atoms): 2,283 to 5,986 s each on 4 vCPUs (AMD EPYC, Intel Xeon).", "r²SCAN relaxation in VASP, 127 runs (163 atoms): 1,312 to 5,011 s each on 16 vCPUs (AMD EPYC, Intel Xeon).", "HSE06 single point in VASP, 4 runs (163 atoms): 970 to 1,998 s each on 16 vCPUs (AMD EPYC)."]}